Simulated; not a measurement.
{"step": "Ru(hfac)2(CO)* → Ru(hfac)(CO)* + hfac*", "abbreviations": {"hfac": "hexafluoroacetylacetonate, C5HO2F6"}, "face": "Ru(0001)", "about": "Part of a network of reactions for the thermal atomic layer deposition of Ru on itself. The slab was cut from the crystal at rev-vdW-DF2's lattice (a = 2.711, c = 4.276 Å), and is 6.4 Å thick, with its lowest 50% of atoms held. In rev-vdW-DF2's tests of this slab with Cl, CO and an adatom, a finer k-mesh than the energies' moved an energy of adsorption by up to 0.01 eV (0.5%), a wider cell (where the site was the same) by 0.01 eV (0.6%), and more held layers by 0.07 eV (3.3%), where the percentages are of those energies' mean size.", "method": "Plane-wave PAW DFT in our DFT code. rev-vdW-DF2 made the structures and vibrations, from starts that learned potentials proposed, and r²SCAN+rVV10, optB88-vdW and RPBE are single points on those structures. optB88-vdW is close kin to rev-vdW-DF2, so their agreement shows little, and RPBE has no dispersion, so it binds large fragments too weakly. A star marks what is adsorbed. Each fragment is alone in its cell on a clean face, where a film that grows is crowded and rough. Energies are electronic, with no zero-point energy unless they say so. The slab is Ru100, with its lowest 50 atoms held, in a cell of 1.59 nm² by 25 Å, with a dipole correction. Its k-mesh is 2×2 shifted for structures and 3×3 shifted for energies, which are extrapolated from a Gaussian smearing of 0.2 eV. Each energy had a search for lower electronic states. rev-vdW-DF2's also tested for a magnet, and the other methods have spin only where it found one. Wavenumbers are with the slab held still, so by the reduced mass the stretch of a bond to one of its atoms is too low, by up to about half where that atom is much the lighter. Reactants and products are each at their lowest found, and apart, from runs that aren't among those timed here. Atoms count as bonded within 1.22 times the sum of their covalent radii plus 0.1 Å, and hollows of different stacking aren't told apart.", "search": "The learned potential PET-MAD began 32 scans, and refined the lowest, which it also tried at 24 other places. Another learned potential climbed from 32 copies of the lowest tops. DFT tried 2 of the lowest paths, and a lower one may exist. Moves between sites and conformers are taken to be faster than the step. One calculator jumped between all these structures, which is the likely cause of any warning on its trajectory's energy.", "known_errors": ["Against 15 barriers of small molecules on Ru, Rh, Ir and NiAl, derived from measurements (three are those of functionals that match molecular beams, one of them RPBE), the mean absolute error was 0.41 eV (46% of the mean size) in rev-vdW-DF2, 0.50 (55%) in r²SCAN+rVV10, 0.35 (39%) in optB88-vdW and 0.16 (18%) in RPBE. On average rev-vdW-DF2 put the 7 from the gas 0.56 eV (77%) too low, the 5 splittings on the surface 0.29 eV (31%) too low and the 3 recombinations 0.28 eV (22%) too high. In rev-vdW-DF2, 29 differences between them of over 0.2 eV (0.87 on average) were 58% off, and 86% had the right sign. So rev-vdW-DF2 missed our pass mark (0.2 eV and 25%, with differences under 50% off and 85% right in sign). RPBE met it. Trends between faces are barely tested. No measured case had a halogen, a precursor or a large ligand, or was on Mo or a silicide.", "In all 26 whole reactions that were checked against tabulated enthalpies (of metal halides, carbonyls and RuO₄), all four methods put the way from the gaseous precursor to the film too far uphill, by a mean 1.6 to 1.9 eV a molecule (47% to 57% of the mean size). Their spread doesn't show this error, and how it's shared among the steps is unknown.", "A random 162 steps were searched again on PET-MAD alone, about three times as hard and from another seed. In rev-vdW-DF2 its top was over 0.1 eV lower (about 14% of a typical barrier) in 24, and that much higher in 11. Only 10 of the lower ones were converged saddles that lead to the products, and those were at most 0.5 eV lower.", "As a test of the program alone, VASP made r²SCAN+rVV10 single points on the same structures for 1099 steps of smaller fragments without spin. Its barriers differed from our DFT code's by a mean 0.004 eV (0.6% of their mean size), and by at most 0.03."], "outcome": "The top is a saddle that was converged on DFT's forces, with a negative curvature along its mode. DFT relaxations from its two sides gave the structures before and after it. Those could stop at 0.05 eV/Å, so either may be a shelf and no true minimum.", "top_above_the_reactants_eV": {"rev-vdW-DF2": 1.05, "r²SCAN+rVV10": 1.12, "optB88-vdW": 1.0, "RPBE": 1.01, "range": "0.12 eV, 11% of their mean size (0.12 eV without RPBE)"}, "reaction_energy_eV": {"rev-vdW-DF2": 0.01, "r²SCAN+rVV10": 0.18, "optB88-vdW": 0.13, "RPBE": -0.31, "range": "0.49 eV, 311% of their mean size (0.17 eV without RPBE)", "signs": "differ, but only by RPBE's"}, "rates": {"about": "By transition-state theory, at kT/h over the highest in free energy of the top and the two sides, with no tunnelling, diffusion or count of equivalent paths. Where two fragments meet, a constant is per site, and is to be multiplied by both coverages. The adsorbate's atoms vibrate harmonically on a rigid slab, with imaginary modes and those under 50 cm⁻¹ raised to that, which understates the entropy of what is loosely bound.", "°C": [200, 300, 400], "forward": {"rev-vdW-DF2_zero_point_change_to_the_top_eV": -0.06, "rev-vdW-DF2_prefactor_over_the_top_at_300_°C_per_s": "1.4e+13", "log10_rate_constant_per_s": {"rev-vdW-DF2": [2.5, 4.4, 5.8], "r²SCAN+rVV10": [1.7, 3.8, 5.2], "optB88-vdW": [3.0, 4.9, 6.1], "RPBE": [2.9, 4.7, 6.0], "range": [1.3, 1.1, 0.9], "range_without_RPBE": [1.3, 1.1, 0.9]}}, "backward": {"rev-vdW-DF2_zero_point_change_to_the_top_eV": 0.02, "rev-vdW-DF2_prefactor_over_the_top_at_300_°C_per_s": "1.2e+12", "log10_rate_constant_per_s": {"rev-vdW-DF2": [0.8, 2.8, 4.1], "r²SCAN+rVV10": [1.9, 3.7, 4.9], "optB88-vdW": [2.6, 4.3, 5.4], "RPBE": [-2.2, 0.3, 2.0], "range": [4.8, 4.0, 3.4], "range_without_RPBE": [1.8, 1.5, 1.3]}}}, "in_rev-vdW-DF2": {"apart": {"Ru(hfac)2(CO)*": "Ru to 2 Ru; O to 1 Ru (×4); C to 1 Ru (×6)", "Ru(hfac)(CO)*": "Ru to 3 Ru; C to 1 Ru (×4); O to 2 Ru", "hfac*": "O to 2 Ru (×2); C to 1 Ru (×2); C to 2 Ru"}, "along_the_path": {"before": {"eV_against_the_top_on_the_structures_mesh": -0.25, "parting_Ru1–O23_Å": 2.12, "bonded": "Ru to 2 Ru; O to 1 Ru (×3); C to 1 Ru (×6)"}, "top": {"eV_against_the_top_on_the_structures_mesh": 0.0, "parting_Ru1–O23_Å": 2.59, "bonded": "Ru to 2 Ru; O to 1 Ru (×2); C to 1 Ru (×6); O to 2 Ru"}, "after": {"eV_against_the_top_on_the_structures_mesh": -0.3, "parting_Ru1–O23_Å": 3.31, "bonded": "Ru to 3 Ru; C to 1 Ru (×6); O to 1 Ru (×2); O to 2 Ru (×2); C to 2 Ru"}}, "at_the_top": {"bonds_to_the_slab_Å": {"Ru1–Ru(s)": [2.44, 3.09], "O4–Ru(s)": [2.07], "C5–Ru(s)": [2.27], "C6–Ru(s)": [2.24], "C8–Ru(s)": [2.21], "O18–Ru(s)": [2.11], "C19–Ru(s)": [2.17], "C20–Ru(s)": [2.37], "C22–Ru(s)": [2.15], "O23–Ru(s)": [2.15, 2.31]}, "own_bonds_Å": {"Ru1–C2": 1.84, "C2–O3": 1.16, "Ru1–O4": 2.17, "O4–C5": 1.38, "C5–C6": 1.42, "C6–C8": 1.5, "Ru1–O9": 1.94, "C8–O9": 1.38, "C8–C10": 1.53, "C10–F11": 1.37, "C10–F12": 1.38, "C10–F13": 1.34, "C5–C14": 1.52, "C14–F15": 1.35, "C14–F16": 1.38, "C14–F17": 1.35, "O18–C19": 1.36, "C19–C20": 1.44, "C20–C22": 1.47, "C22–O23": 1.41, "C22–C24": 1.53, "C24–F25": 1.36, "C24–F26": 1.36, "C24–F27": 1.36, "C19–C28": 1.53, "C28–F29": 1.35, "C28–F30": 1.38, "C28–F31": 1.35}, "bader_charge_e": -2.21, "bader_charges_e": {"Ru1": 0.88, "C2": 0.91, "O3": -1.11, "O4": -1.03, "C5": 0.47, "C6": -0.12, "C8": 0.46, "O9": -0.94, "C10": 1.69, "F11": -0.64, "F12": -0.64, "F13": -0.61, "C14": 1.73, "F15": -0.64, "F16": -0.63, "F17": -0.61, "O18": -0.99, "C19": 0.52, "C20": -0.11, "C22": 0.4, "O23": -1.0, "C24": 1.72, "F25": -0.64, "F26": -0.61, "F27": -0.64, "C28": 1.71, "F29": -0.64, "F30": -0.63, "F31": -0.61}, "work_function_eV": {"clean": 5.29, "with_it": 5.46}, "d_band_centre_of_the_bonded_atoms_when_clean_eV": -1.46, "largest_move_of_a_slab_atom_Å": 0.21, "wavenumbers_cm-1": "18 38 49 54 57 58 60 65 70 72 73 82 83 88 97 101 105 152 156 160 188 191 194 212 219 230 236 255 257 289 292 319 347 351 362 375 380 391 400 432 451 458 468 480 488 504 507 510 520 542 550 557 566 595 604 609 630 643 660 676 707 726 746 755 773 783 849 869 947 960 966 981 1016 1022 1034 1055 1076 1079 1096 1107 1110 1147 1170 1172 1205 1219 1242 1250 1394 1402 1927 3044 3073", "structure_Å": "Ru1 0.00 0.00 2.34; C2 0.75 1.59 2.86; O3 1.25 2.58 3.23; O4 -0.87 -1.96 2.00; C5 -0.28 -3.19 2.16; C6 1.13 -3.34 2.22; H7 1.50 -4.23 2.73; C8 2.02 -2.13 2.23; O9 1.59 -0.98 2.85; C10 3.34 -2.47 2.92; F11 4.36 -1.61 2.61; F12 3.78 -3.73 2.59; F13 3.23 -2.46 4.26; C14 -1.14 -4.06 3.07; F15 -0.67 -5.31 3.20; F16 -2.42 -4.15 2.58; F17 -1.24 -3.52 4.30; O18 -3.32 -0.73 1.88; C19 -4.38 0.09 2.08; C20 -4.26 1.53 2.14; H21 -5.09 2.04 2.63; C22 -3.06 2.36 2.02; O23 -1.81 1.76 1.78; C24 -2.93 3.42 3.11; F25 -4.09 4.11 3.29; F26 -2.61 2.85 4.30; F27 -1.96 4.33 2.85; C28 -5.43 -0.52 3.00; F29 -6.52 0.27 3.17; F30 -5.90 -1.73 2.52; F31 -4.92 -0.78 4.22; Ru(s) 0.56 0.59 0.04; Ru(s) -0.85 -1.75 -0.05; Ru(s) 0.47 -4.06 0.20; Ru(s) 1.95 -1.76 0.05; Ru(s) -3.57 -1.68 0.01; Ru(s) -4.96 0.64 0.06; Ru(s) -3.56 2.99 0.03; Ru(s) -0.86 2.93 0.03; Ru(s) -2.16 0.61 -0.01"}}, "doubts": ["Some of these results are doubtful; see the notes after them."], "notes_on_the_results": {"doubts": ["On a rigid slab the saddle has no imaginary mode, so its lowest one is left out of the rates."]}, "run_times": ["a search for a fragment's poses with the learned potential PET-MAD (131 atoms): 1,879 s on 16 vCPUs (Intel Xeon).", "a search for a step's saddles with the learned potential PET-MAD (131 atoms): 3,007 s on 16 vCPUs (Intel Xeon).", "rev-vdW-DF2 search for a saddle and its ends in our DFT code, with the learned potential PET-MAD choosing the steps (131 atoms): 9,435 s on 16 vCPUs (Intel Xeon).", "rev-vdW-DF2 relaxation of a slab in our DFT code (100 atoms): 82 s on 16 vCPUs (AMD EPYC).", "rev-vdW-DF2 single point on a slab in our DFT code, with a search for lower electronic states, 3 runs (100 to 131 atoms): 47 to 1,238 s each on 16 vCPUs (AMD EPYC, Intel Xeon).", "r²SCAN+rVV10 single point on a slab in our DFT code, with a search for lower electronic states, 2 runs (100 to 131 atoms): 266 to 448 s each on 16 vCPUs (AMD EPYC).", "optB88-vdW single point on a slab in our DFT code, with a search for lower electronic states, 2 runs (100 to 131 atoms): 78 to 187 s each on 16 vCPUs (AMD EPYC).", "RPBE single point on a slab in our DFT code, with a search for lower electronic states, 2 runs (100 to 131 atoms): 54 to 165 s each on 16 vCPUs (AMD EPYC, Intel Xeon).", "searches for saddles and their ends with a learned potential, and not DFT (131 atoms): 30 s on one shared H100.", "rev-vdW-DF2 force constants of an adsorbate by finite differences in our DFT code, 6 runs (131 atoms): 1,422 to 1,891 s each on 16 vCPUs (AMD EPYC, Intel Xeon)."]}